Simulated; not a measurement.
{"formula": "HfPd6Zn", "space_group": "P4/mmm", "property": "Bader charges", "method": {"name": "r²SCAN, with Bader's analysis of the density", "program": "our DFT code", "known_error": "In our tests on over 100 crystals, our DFT code's and VASP's mean charges of an element differed by 0.01 e in the median, and by about 0.3 e at most, in perchlorates, where our DFT code's match a calculation with all the electrons."}, "notes": ["A Bader charge is not an oxidation state: in a salt it's usually smaller, and in an alloy it also counts how the atoms share the space.", "Our own script averages the atoms' charges, and gives any maximum of the density on a bond between two like atoms of a non-metal or metalloid to those atoms.", "Electrons between the atoms, as in an electride, count as an atom's unless the density has a maximum there.", "The values leave out spin–orbit coupling."], "structure": {"cell": {"a": 5.614, "c": 3.86}, "sites": [["Hf", "1a", 0, 0, 0], ["Pd", "2f", 0, 0.5, 0], ["Pd", "4k", 0.2528, 0.2528, 0.5], ["Zn", "1c", 0.5, 0.5, 0]], "relaxed_in": "r²SCAN", "starting_structure": "a calculated one from the Alexandria database"}, "values": {"mean_charges_e": {"Hf": 1.86, "Pd": -0.4, "Zn": 0.54}, "mean_basin_volumes_Å3": {"Hf": 12.2, "Pd": 16.3, "Zn": 11.6}}, "ground_state": {"method": "r²SCAN", "program": "our DFT code", "energy_above_hull_meV_per_atom": 15, "magnetic_order": "none"}, "run_times": {"this_property": ["Our DFT code, r²SCAN single point with Bader charges (8 atoms, 700 k-points): 27 s on 4 vCPUs (AMD EPYC)."]}}